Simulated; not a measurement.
{"formula": "Bi4Ge0.5Sn0.5Te7", "space_group": "P-3m1", "property": "random alloy", "of": {"alloy": "Bi4Ge1-xSnxTe7", "x": 0.5}, "method": {"name": "r²SCAN+rVV10 on a special quasirandom cell of 120 atoms, at 0 K and without the entropy of mixing; the gap is HSE06's without spin–orbit coupling, from that cell's highest filled level to its lowest empty one", "program": "The DFT code, and icet 4.0 for the arrangement", "known_error": "In our tests on 27 semiconductors to which it gave under 1 eV, HSE06 missed the measured gap by 0.2 eV on average."}, "notes": ["The gap is that of one small arrangement, whose outermost levels may lie on a few atoms, so it can differ in a larger cell.", "In our tests two codes' mixing energies differed by up to 1.3 meV per atom, which here would be 0.06 eV in the interaction parameter.", "Neither end member was found to have moments, and the cell was calculated without spin.", "Spin–orbit coupling is left out, which may narrow the gap.", "The cell has only 10 shared sites, so it is a rough stand-in for a random alloy.", "The distances are means over each shared site's 6 nearest atoms."], "structure": {"cell": {"a": 4.386, "c": 24.487}, "sites": [["Bi", "2d", "1/3", "2/3", 0.1558], ["Bi", "2d", "1/3", "2/3", 0.4166], [{"Ge": 0.5, "Sn": 0.5}, "1a", 0, 0, 0], ["Te", "1b", 0, 0, 0.5], ["Te", "2c", 0, 0, 0.2258], ["Te", "2d", "1/3", "2/3", 0.6536], ["Te", "2d", "1/3", "2/3", 0.9288]], "relaxed_in": "r²SCAN+rVV10", "starting_structure": "one between the relaxed Bi4GeTe7 and Bi4SnTe7, both begun in the structure of Bi4GeTe7, which is a calculated one from the Materials Project"}, "values": {"band_gap_eV": 0.87, "mixing_energy_meV_per_atom": 1.8, "interaction_parameter_eV_per_shared_site": 0.086, "formation_energy_eV_per_atom": -0.249, "density_g_per_cm3": 7.43, "volume_Å3_per_atom": 33.99, "volume_above_vegards_law_percent": 0.0, "mean_nearest_neighbour_distances_Å": {"Ge–Te": 3.02, "Sn–Te": 3.13}}, "ground_state": {"method": "r²SCAN+rVV10", "program": "dft", "energy_above_hull_meV_per_atom": 8}, "notes_on_the_results": {"notes": ["Among measured and predicted phases the hull is of Bi6SnTe10 (R-3m), Bi2Te3 (R-3m), BiGeTe3 (P-31m) and Ge, and lies 6 meV per atom below the end members in this structure, from which the mixing energy is taken.", "The structure is the supercell's average, in Bi4GeTe7's symmetry, and the atoms lie up to 0.10 Å from its sites. A learned potential took the relaxation's first steps, and DFT finished it.", "The formation energy is relative to rhombohedral Bi, diamond Ge, grey Sn and trigonal Te."]}, "run_times": {"this_property": ["r²SCAN+rVV10 single point, 2 runs (12 atoms): 9 s (36 k-points) and 11 s (27 k-points, spin-polarised) on 4 vCPUs (AMD EPYC).", "r²SCAN+rVV10 relaxation (12 atoms, 27 k-points, 7 steps): 22 s on 4 vCPUs (AMD EPYC).", "r²SCAN+rVV10 relaxation, 2 runs (12 atoms): 12 s (144 k-points, 4 steps) and 15 s (98 k-points, 7 steps) on 16 vCPUs (AMD EPYC).", "r²SCAN+rVV10 single point with band energies (12 atoms, 98 k-points, bands at 39 k-points): 8 s on 16 vCPUs (AMD EPYC).", "r²SCAN+rVV10 single point with band energies (12 atoms, 98 k-points, bands at 3 k-points): 15 s on 4 vCPUs (AMD EPYC).", "r²SCAN+rVV10+SOC single point with band energies (12 atoms, 36 k-points, bands at 8 k-points): 11 s on 16 vCPUs (AMD EPYC).", "r²SCAN+rVV10+SOC single point with density of states (12 atoms, 98 k-points, 784-point k-mesh for the density of states): 4.5 min on 16 vCPUs (AMD EPYC).", "The learned potential PET-MAD, first guess at the structure, which DFT may not use (12 atoms): 10 s on 4 vCPUs (AMD EPYC).", "r²SCAN+rVV10 single point, 2 runs (12 atoms, 25 k-points, spin-polarised): 11 to 13 s each on 4 vCPUs (AMD EPYC).", "r²SCAN+rVV10 single point (120 atoms, 12 k-points): 4.7 min on 16 vCPUs (AMD EPYC).", "r²SCAN+rVV10 relaxation, 3 runs: from 12 s (12 atoms, 98 k-points, 6 steps) to 5.6 min (120 atoms, 6 k-points, 6 steps) on 16 vCPUs (AMD EPYC), summing to 6.0 min.", "r²SCAN+rVV10 relaxation, 2 runs (12 atoms, 25 k-points): 14 s (4 steps) and 15 s (5 steps) on 4 vCPUs (AMD EPYC).", "r²SCAN+rVV10 single point with band energies, 3 runs: from 13 s (12 atoms, 98 k-points, bands at 39 k-points) to 16 min (120 atoms, 6 k-points, bands at 37 k-points) on 16 vCPUs (AMD EPYC), summing to 21 min.", "r²SCAN+rVV10 single point with band energies (12 atoms, 98 k-points, bands at 3 k-points): 12 s on 4 vCPUs (AMD EPYC).", "The learned potential PET-MAD, relaxations of the shaken end members, with the choice of their supercell (120 atoms): 58 s on 4 vCPUs (AMD EPYC).", "icet and the learned potential PET-MAD, search for a special quasirandom structure, and its relaxation to start DFT from (120 atoms): 80 s on 4 vCPUs (AMD EPYC).", "HSE06 single point with band energies (120 atoms, 4 k-points, bands at 3 k-points): 16 min on 32 vCPUs (AMD EPYC).", "Together these used 19 vCPU-hours.", "Of these, the runs added for a random alloy's supercell (methods run: r²SCAN+rVV10, a learned potential, HSE06) used 17 vCPU-hours.", "A calculation may also rest on runs that weren't added for it.", "Its runs, timed or not, include those on its pure end members."]}}